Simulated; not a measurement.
{"formula": "MgHf2Nb", "space_group": "P4/mmm", "property": "relaxed structure and formation energy", "method": {"name": "r²SCAN", "program": "dft", "known_error": "On alloys and other crystals with few anions or none in our tests, it missed measured formation enthalpies by 0.05 eV per atom and volumes by 1.5% on average. Its competing phases and elements may have used any of our builds. Put on one zero, their energies agreed within 0.13 meV per atom in nine of ten, but about one magnetic run in fifty ended in another state."}, "notes": ["The values with spin–orbit coupling rest on a further run, with no atom moved. All the others leave it out.", "The hull is built from a list of measured and predicted phases of these elements, in the same method. Most of those were relaxed by a learned potential and then loosely by DFT, which in a few left the potential's cell as it was.", "In our tests the cohesive energies of 22 transition metals missed by 0.4 eV per atom on average, and a compound carries its elements' errors in proportion.", "The states at the Fermi level are averaged over about 0.1 eV.", "Our list of phases has no other structure of this formula, so none was compared."], "structure": {"cell": {"a": 3.457, "c": 7.057}, "sites": [["Mg", "1a", 0, 0, 0], ["Hf", "2h", 0.5, 0.5, 0.2752], ["Nb", "1b", 0, 0, 0.5]], "relaxed_in": "r²SCAN", "before_relaxation": {"source": "a calculated one from the Alexandria database", "space_group": "P4/mmm", "cell": {"a": 3.478, "c": 6.999}, "sites": [["Mg", "1a", 0, 0, 0], ["Hf", "2h", 0.5, 0.5, 0.2746], ["Nb", "1b", 0, 0, 0.5]]}}, "values": {"formation_energy_eV_per_atom": 0.093, "energy_above_hull_meV_per_atom": 97, "cohesive_energy_eV_per_atom": 5.12, "band_gap_eV": 0.0, "states_at_fermi_level_per_eV_per_atom": 1.08, "unenhanced_sommerfeld_coefficient_mJ_per_K2_per_mol_of_atoms": 2.55, "density_g_per_cm3": 9.34, "volume_Å3_per_atom": 21.08, "magnetic_order": "none", "formation_energy_with_spin_orbit_eV_per_atom": 0.089, "band_gap_with_spin_orbit_eV": 0.0, "states_at_fermi_level_with_spin_orbit_per_eV_per_atom": 1.07, "dimensions_of_bonding": 3, "is_polar": false, "nearest_neighbours_Å": {"Hf–Nb": 2.91, "Mg–Hf": 3.12}, "neighbours": {"Mg": "8 Hf at 3.12 Å, 4 Mg at 3.46 Å and 2 Nb at 3.53 Å", "Hf": "4 Nb at 2.91 Å, 4 Mg at 3.12 Å and 5 Hf (1 at 3.17 and 4 at 3.46 Å)", "Nb": "8 Hf at 2.91 Å, 4 Nb at 3.46 Å and 2 Mg at 3.53 Å"}, "lowest_mixture_of_other_formulas": [{"formula": "MgHf", "space_group": "P4/nmm", "share_of_atoms": 0.5, "formation_energy_eV_per_atom": -0.007, "structure_is_from": "Alexandria"}, {"formula": "Hf", "share_of_atoms": 0.25}, {"formula": "Nb", "share_of_atoms": 0.25}], "energy_above_that_mixture_meV_per_atom": 97}, "notes_on_the_results": {"notes": ["DFT reaches this structure both by itself and after a learned potential has taken the relaxation's first steps. No distortion of lower symmetry was looked for, except any that an order of spins or orbitals brings, so the crystal may be unstable against one.", "The formation energy is relative to hcp Mg, hcp Hf and bcc Nb.", "No lower state came from starting with parallel or opposed spins. The first, coarse run had moments, which died in the relaxation."]}, "run_times": {"relaxation_and_ground_state": ["The learned potential PET-MAD, first guess at the structure, which DFT may not use (4 atoms): 10 s on 4 vCPUs (Intel Xeon).", "r²SCAN single point, 18 runs: from 4 s (4 atoms, 384 k-points, light settings) to 12 s (8 atoms, 192 k-points, spin-polarised, light settings) on 4 vCPUs (AMD EPYC), summing to 2.1 min.", "r²SCAN relaxation, 4 runs (4 atoms, spin-polarised): from 7 s (192 k-points, 4 steps) to 13 s (432 k-points, 6 steps) on 4 vCPUs (AMD EPYC), summing to 41 s.", "r²SCAN relaxation (4 atoms, 2,560 k-points, 5 steps): 8 s on 16 vCPUs (AMD EPYC).", "r²SCAN single point with band energies (4 atoms, 512 k-points, bands at 228 k-points): 8 s on 4 vCPUs (AMD EPYC).", "r²SCAN single point with density of states (4 atoms, 1,600 k-points): 12 s on 4 vCPUs (AMD EPYC).", "r²SCAN+SOC single point with density of states (4 atoms, 1,600 k-points): 9 s on 16 vCPUs (AMD EPYC).", "Together these used 18 vCPU-minutes."]}}